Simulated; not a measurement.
{"material": "amorphous Si₇₄B₂₆ oxide", "nominal_atomic_percent": {"B": 9.06, "O": 65.16, "Si": 25.78}, "how_its_cells_were_made": "The learned potential PET-MAD-S 1.6 cooled 6 melts of about 100 atoms (starting temperature 4500 K) at 120 K/ps, with its pressure corrected to DFT's, to 45% of their starting temperature, and then to 300 K in a few ps. VASP, in r²SCAN+rVV10 without spin, then relaxed each glass's atoms and volume at 0 K. Springs kept the hot anions from pairing. So fast a quench leaves more disorder than a real glass has, and the composition may really crystallise or unmix.", "caution": "Some of these results are doubtful; see the notes after them.", "cells": 6, "density": {"method": "The volume that VASP's r²SCAN+rVV10 gave after the learned potential's quench.", "known_error": "It was 4% from the measured density (root mean square) in 45 oxide glasses and dense films.", "caution": "Some of these results are doubtful; see the notes after them.", "g_per_cm3": 2.17, "notes_on_the_results": {"caution": ["In cells 4 and 6, 9.6 to 10% of the volume lies over 2.2 Å from any atom, where another cell of this glass has 4%. Such holes can put the density, the conductivity and the dielectric constants far under a dense film's."]}}, "thermal_conductivity": {"method": "Calculated by the harmonic theory of Allen and Feldman, in r²SCAN+rVV10 without spin, by our plane-wave PAW DFT code. That relaxed each cell's atoms again at its volume, to 0.003 eV/Å, and found its force constants by perturbation theory, at 500 eV and Γ. They were interpolated to 4×4×4 wavevectors, with the long-ranged forces of the Born charges. A mode's diffusivity sums its couplings to the others by the heat flux, and we gave that sum's delta function a Gaussian's standard deviation of 1.6 to 1.7 meV, which is four spacings of the lower half of the modes. The modes have Bose–Einstein statistics, and the structure is frozen at every temperature. Anharmonicity, the long free paths of sound waves, any electrons' heat and a film's interfaces are left out.", "known_error": "It usually reads low, and it failed its check on films. For about 55 bulk oxide glasses at room temperature, it gave a median 0.8 of the measured value, and 0.65 to 1.1 for eight in ten. About a quarter of those were measured as diffusivities, which we multiplied by our own heat capacities. For 19 oxide and nitride films the median was 0.8 too, but that range was 0.5 to 1.6, and it predicted the changes between one laboratory's films no better than assuming none. In–Zn and In–Ga–Zn oxides read 0.45 to 0.75, and no oxide of Hf or Zr could be checked. Other temperatures are nearly unchecked, and the cold values can be much lower still, as Si₃N₄'s was at 100 K.", "numerical_tests": "In tests on three to fourteen oxide cells each, other k-points, a higher cutoff or HSE06 moved the value at 300 K by under 2%. Twice the atoms moved Al₂O₃'s by 2%, and SiO₂'s by −1 ± 8%. VASP's force constants, with our own sum, agreed within 3% in two cells.", "at_300_k_w_per_m_k": 0.816, "its_standard_error_over_the_cells": 0.03, "by_cell_at_300_k_w_per_m_k": {"1": 0.761, "2": 0.875, "3": 0.854, "4": 0.703, "5": 0.895, "6": 0.808}, "thermal_diffusivity_at_300_k_mm2_per_s": 0.494, "by_temperature_w_per_m_k": {"100 K": 0.404, "150 K": 0.56, "200 K": 0.671, "250 K": 0.753, "300 K": 0.816, "400 K": 0.906, "500 K": 0.964, "600 K": 1.0}}, "minimum_thermal_conductivity": {"method": "Cahill and Pohl's formula, for comparison, with the speeds of sound from Voigt's averages of VASP's r²SCAN+rVV10 elastic constants. For those a learned potential proposed how the ions follow a strain.", "known_error": "For about 75 oxides and nitrides, the value at 300 K was a median 1.0 times the measured one, and 0.7 to 1.6 for eight in ten. Such cells' Young's moduli average about a fifth under the measured ones, so the speeds are probably a tenth low.", "longitudinal_and_transverse_speeds_km_per_s": [5.39, 3.2], "at_300_k_w_per_m_k": 0.98, "at_high_temperature_w_per_m_k": 1.1}, "thermodynamics": {"method": "Our harmonic sums over the same r²SCAN+rVV10 modes of our DFT code, at constant volume.", "known_error": "They weren't checked against measurements. They leave out anharmonicity, expansion, the glass transition and the configurational entropy.", "heat_capacity_j_per_g_k": {"100 K": 0.273, "150 K": 0.423, "200 K": 0.552, "250 K": 0.664, "300 K": 0.76, "400 K": 0.91, "500 K": 1.02, "600 K": 1.09}, "vibrational_entropy_at_300_k_j_per_k_and_mole_of_atoms": 13.7, "zero_point_energy_mev_per_atom": 111.0}, "vibrations": {"method": "Our sums over the same harmonic r²SCAN+rVV10 modes and Allen–Feldman diffusivities of our DFT code, with the cells pooled. A participation ratio is 1 where all atoms share a mode's energy equally.", "known_error": "They weren't checked against measurements. In four cells of various glasses, VASP's wavenumbers agreed within about 5 cm⁻¹ (root mean square). So small a cell describes the lowest band poorly, and overstates a localised mode's participation ratio.", "columns": ["per cent of the modes", "their mean diffusivity in mm²/s", "per cent of the conductivity at 300 K", "their mean participation ratio at Γ", "per cent of the infrared intensity at Γ, by the Born charges of every cell"], "by_wavenumber_per_cm": {"0 to 100": [6.5, 0.831, 19.1, 0.42, 0.0], "100 to 200": [10.8, 0.717, 26.4, 0.48, 0.1], "200 to 300": [10.7, 0.57, 19.3, 0.45, 0.5], "300 to 400": [11.7, 0.448, 14.8, 0.47, 3.0], "400 to 500": [10.5, 0.324, 8.5, 0.44, 6.8], "500 to 600": [5.8, 0.245, 3.0, 0.37, 3.3], "600 to 700": [6.6, 0.289, 3.2, 0.27, 2.9], "700 to 800": [5.6, 0.344, 2.6, 0.3, 3.5], "800 to 900": [5.9, 0.162, 1.0, 0.23, 5.1], "900 to 1000": [5.5, 0.087, 0.4, 0.14, 10.5], "1000 to 1100": [6.6, 0.171, 0.7, 0.17, 26.1], "1100 to 1200": [6.6, 0.246, 0.7, 0.18, 15.5], "1200 to 1300": [2.0, 0.149, 0.1, 0.1, 4.6], "1300 to 1400": [3.0, 0.207, 0.1, 0.08, 11.1], "1400 to 1500": [1.8, 0.234, 0.1, 0.07, 5.9], "1500 to 1600": [0.2, 0.041, 0.0, 0.02, 0.6], "2000 to 2100": [0.1, 0.012, 0.0, 0.02, 0.4]}}, "dielectric_response": {"method": "Perturbation theory in r²SCAN+rVV10 by our DFT code, on a shifted 2×2×2 mesh, with the ions' part from the harmonic modes at Γ. One soft mode can dominate that part in a cell, so these are medians over every cell.", "known_error": "These weren't themselves checked against measurements. In 356 oxide cells both constants were a median 2% above those of a method in VASP, whose static constant erred by about 25% against measured oxides. That one was 1.6 to 1.8 times too high for five of nine films with much La or Zr, and only 0.4 to 0.6 of the four highest measured constants, those of Nb₂O₅, SrTa₂O₆, LaLuO₃ and a bismuth borate.", "electronic_dielectric_constant": 2.17, "static_dielectric_constant": 3.8, "mean_born_charges_e": {"B": 2.26, "O": -1.58, "Si": 3.21}}, "notes_on_the_results": {"caution": ["In these cells, as last relaxed in r²SCAN+rVV10 by our DFT code, boron has only two neighbours within 2 Å at 2 of 54 sites. The learned potential's fast quench often leaves such atoms, which a real glass needn't have. In r²SCAN+rVV10, cells with them typically have a harmonic mode at 1,800 to 2,100 cm⁻¹, which cells without them lack."]}, "run_times": ["r²SCAN+rVV10 relaxation, perturbation theory with a field and Allen–Feldman sums in our DFT code, 6 runs (98 to 103 atoms): 373 to 584 s each on 16 vCPUs (AMD EPYC)."]}